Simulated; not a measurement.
{"formula": "Rb3MgCd2F9", "space_group": "P-3m1", "property": "effective masses", "method": {"name": "r²SCAN without spin–orbit coupling or phonons, as the bare bands' conductivity masses, averaged over each edge's carriers at 300 K", "program": "The DFT code and BoltzTraP2 26.3.1", "known_error": "We have no test on bands as narrow as its holes', whose masses depend strongly on the functional, and whose real carriers often hop as small polarons, while in our tests the electrons' masses of 12 semiconductors were 8% off HSE06's."}, "notes": ["A carrier's mass is the harmonic mean over directions.", "The distance to the next band is the least at one k-point, among the states within 0.1 eV of the edge.", "The remaining notes are on the crystal's structure and ground state.", "The gap of a halide in r²SCAN is typically 25 to 35% too narrow, by our tests."], "values": {"electron_mass_mₑ": 0.52, "electron_masses_by_direction_mₑ": {"in the ab plane": 0.5, "along c": 0.54}, "electron_density_of_states_mass_mₑ": 0.51, "effective_density_of_conduction_states_at_300_K_per_cm3": 9.1e+18, "conduction_bottom_at": "Γ", "distance_to_the_next_conduction_band_eV": 2.51, "hole_mass_mₑ": 5.5, "hole_masses_by_direction_mₑ": {"in the ab plane": 4.8, "along c": 7.9}, "hole_density_of_states_mass_mₑ": 17, "effective_density_of_valence_states_at_300_K_per_cm3": 1.8e+21, "valence_top_at": "A", "distance_to_the_next_valence_band_eV": 0.0}, "structure": {"cell": {"a": 6.053, "c": 7.436}, "sites": [["Rb", "1a", 0, 0, 0], ["Rb", "2d", "1/3", "2/3", 0.3301], ["Mg", "1b", 0, 0, 0.5], ["Cd", "2d", "1/3", "2/3", 0.8179], ["F", "3e", 0.5, 0, 0], ["F", "6i", 0.1564, 0.8436, 0.6537]], "relaxed_in": "r²SCAN", "starting_structure": "a calculated one from the Alexandria database"}, "ground_state": {"method": "r²SCAN", "program": "dft", "energy_above_hull_meV_per_atom": 1, "magnetic_order": "none"}, "notes_on_the_results": {"notes": ["Two bands meet at the valence top, to within 5 meV."]}, "run_times": {"this_property": ["r²SCAN single point with band energies, 3 runs (15 atoms, 36 k-points): from 4 s (bands at 1 k-point) to 15 s (bands at 48 k-points) on 4 vCPUs, summing to 27 s.", "r²SCAN single point with band energies, 4 runs (15 atoms, 36 k-points): from 8 s to 23 s (both of those: bands at 320 k-points) on 16 vCPUs, summing to 72 s.", "BoltzTraP2, band interpolation and Boltzmann transport (15 atoms, 3 bands, 539 irreducible k-points): 15 s on 4 vCPUs (Intel Xeon).", "Together these used 22 vCPU-minutes."]}}